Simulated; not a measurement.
{"material": "amorphous Mg₀.₆Hf₀.₄O₁.₄ on monolayer MoS₂", "family": "amorphous insulators on monolayer channels", "design": {"channel": "MoS2", "host": "Mg", "guest": "Hf", "share": 0.4, "nitrogen": 0}, "what": "one periodic stack of amorphous Mg₀.₆Hf₀.₄O₁.₄ and monolayer MoS₂, with two interfaces", "formula": "Hf21Mg31Mo12H8O77S24", "method": "A stack is periodic, with one perfect trigonal prismatic sheet of 12 formula units between the two faces of a film of the insulator. The film was melted and quenched alone by the learned potential PET-MAD, with every mass set to 25 u, and four hydrogens on each face, which extra anions balance (two H₂O in an oxide). Restraints kept it within 21 Å, the anions apart, and each hydrogen on an anion near its face. That potential, with D3's dispersion, laid the sheet on the film and set the stack's height. Then r²SCAN+rVV10 relaxed its atoms for up to about eight steps at Γ, and r²SCAN at one other k-point lined up the sheet and the film's middle by the potentials at their atoms. The insulator's edges are medians over 6 cells of the glass alone, which PET-MAD quenched and r²SCAN relaxed. They are from PBE0 with 1/ε∞ of exact exchange, in one snapshot of PET-MAD's zero-point and 300 K vibrations. The sheet is cut from the 2H crystal, as r²SCAN+rVV10 relaxes that. Its edges are the free sheet's in HSE06, each moved as spin–orbit coupling moves r²SCAN's. The code is our DFT code, but for the crystal, the spin–orbit shifts and the glass's ε∞, which are VASP's.", "check_against_measurements": {"summary": "This method failed its check, against 20 barriers for holes by photoemission on MoS₂ and WS₂ of one or more layers. A change of insulator was 1.31 eV off (root mean square), where 0.5 was allowed and predicting no change gives 1.28. The values were 1.0 eV off, and the worst, one each of TiO₂ and ZnO, 2.5 eV. Three changes of channel on silica were 0.95 eV off, against 0.57. Six conduction edges by internal photoemission were from 0.4 eV too low to 1.4 eV too high. These figures are from before hydrogen was tethered to the anions in the melt. The channel's gap, which the barrier for electrons subtracts, is unchecked, as are the density, the permittivity and the bonds.", "properties": {}}, "caveats": ["The barriers rest on the dipoles of the film's faces, which the potential and the assumed amount of hydrogen set, and the standard errors leave that out. The potential feels no long-range field, and nothing keeps a film unpolarised. So a stack's barriers are for the film's middle, between faces whose own can differ by 2 eV. An insulator that is grown on a sheet may meet it quite differently, and its screening of the sheet's gap isn't included.", "A stack has a gap if r²SCAN gives it over 0.3 eV at its one k-point. The others are averaged in, and the mean is unsound if they are the majority.", "By our own rule, a cell is partly crystallised if its cations' strongest Bragg peak is over half a perfect crystal's. Glassy ones have 0.15 to 0.4 of it, and some lie between.", "The hybrid's gaps of these glasses can miss those of real films by about 2 eV either way. Silica's is 9.9 eV against a measured 8.9 (Afanas'ev and Stesmans, 2000).", "The quick quench leaves defects in some films, such as molecules of water, or silicon with under four anions."], "this_stack": {"electron_barrier_ev": 2.77, "hole_barrier_ev": 1.353, "r2scan_gap_at_one_k_point_ev": 1.484}, "mean_of_all_stacks": {"electron_barrier_ev": 3.024, "hole_barrier_ev": 1.099, "percent_with_a_gap": 100.0}, "partly_crystallised": false, "strongest_bragg_peak_of_the_cations": 0.202, "closest_pair_across_without_hydrogen": {"atoms": "S–O", "angstrom": 2.87}, "hydrogens_on_no_anion": 0, "oxygens_with_two_or_more_hydrogens": 0, "quench_ps": 14.4, "structure_from_learned_potential": {"lattice_angstrom": [[11.0, 0.0, 0.0], [-5.5, 9.526, 0.0], [0.0, 0.0, 23.546]], "sites_fractional": [["Mo", 0.1746, 0.6453, 0.0653], ["S", 0.8425, 0.3128, 0.9979], ["S", 0.8407, 0.3131, 0.1298], ["Mo", 0.3426, 0.9798, 0.0632], ["S", 0.0098, 0.6443, 0.9976], ["S", 0.0072, 0.6464, 0.13], ["Mo", 0.1756, 0.1456, 0.0625], ["S", 0.8414, 0.8129, 0.9965], ["S", 0.8418, 0.8109, 0.1289], ["Mo", 0.3429, 0.4786, 0.0641], ["S", 0.0041, 0.1439, 0.9984], ["S", 0.0085, 0.1437, 0.1289], ["Mo", 0.5091, 0.8111, 0.0636], ["S", 0.1747, 0.4803, 0.9995], ["S", 0.1758, 0.477, 0.1307], ["Mo", 0.5097, 0.3113, 0.0635], ["S", 0.1756, 0.9786, 0.9966], ["S", 0.174, 0.9794, 0.1278], ["Mo", 0.6757, 0.6444, 0.0626], ["S", 0.3448, 0.3133, 0.9981], ["S", 0.3432, 0.3113, 0.1288], ["Mo", 0.8396, 0.9767, 0.0637], ["S", 0.5073, 0.6442, 0.9971], ["S", 0.5117, 0.6454, 0.129], ["Mo", 0.6748, 0.1456, 0.0638], ["S", 0.3407, 0.8103, 0.9983], ["S", 0.3445, 0.8142, 0.1295], ["Mo", 0.8423, 0.4791, 0.0637], ["S", 0.5092, 0.1453, 0.9971], ["S", 0.5082, 0.1457, 0.1298], ["Mo", 0.008, 0.8111, 0.0623], ["S", 0.6754, 0.4764, 0.9979], ["S", 0.6754, 0.4789, 0.1294], ["Mo", 0.0072, 0.3118, 0.0645], ["S", 0.6734, 0.9777, 0.9978], ["S", 0.6744, 0.9782, 0.1298], ["Hf", 0.2885, 0.2467, 0.5732], ["O", 0.0613, 0.4629, 0.4062], ["Mg", 0.8914, 0.6127, 0.8412], ["O", 0.5751, 0.6034, 0.5242], ["Mg", 0.9534, 0.9524, 0.6204], ["Mg", 0.4587, 0.9234, 0.3735], ["Mg", 0.9764, 0.1161, 0.7576], ["Hf", 0.9035, 0.4363, 0.4595], ["O", 0.9722, 0.6833, 0.3268], ["O", 0.2747, 0.7617, 0.3443], ["O", 0.4299, 0.6932, 0.6021], ["O", 0.1572, 0.3491, 0.5474], ["Mg", 0.4147, 0.1644, 0.8003], ["O", 0.8255, 0.81, 0.4144], ["O", 0.9183, 0.2548, 0.4797], ["O", 0.7508, 0.2326, 0.5964], ["O", 0.9764, 0.069, 0.4498], ["O", 0.1602, 0.3171, 0.8993], ["O", 0.4754, 0.2782, 0.5554], ["Hf", 0.1558, 0.8529, 0.3249], ["O", 0.3551, 0.4495, 0.7501], ["O", 0.8525, 0.0723, 0.3524], ["Hf", 0.6465, 0.9756, 0.8113], ["O", 0.342, 0.5141, 0.3351], ["O", 0.9564, 0.6414, 0.472], ["O", 0.6549, 0.8034, 0.834], ["O", 0.9805, 0.8909, 0.6961], ["O", 0.5931, 0.9843, 0.6586], ["O", 0.6456, 0.1022, 0.3838], ["Mg", 0.1242, 0.6731, 0.6684], ["O", 0.0638, 0.4566, 0.2745], ["O", 0.385, 0.6511, 0.2393], ["O", 0.4114, 0.9885, 0.4452], ["Mg", 0.2095, 0.3916, 0.686], ["O", 0.1713, 0.0852, 0.6227], ["O", 0.1137, 0.6166, 0.7505], ["O", 0.508, 0.7554, 0.3969], ["Mg", 0.939, 0.2755, 0.5654], ["Hf", 0.6311, 0.736, 0.452], ["Mg", 0.2906, 0.171, 0.3027], ["O", 0.801, 0.4449, 0.3803], ["Mg", 0.6912, 0.3367, 0.779], ["Mg", 0.9794, 0.5077, 0.3343], ["O", 0.416, 0.1686, 0.7046], ["Mg", 0.4893, 0.0342, 0.7173], ["Mg", 0.9682, 0.1875, 0.8771], ["O", 0.5767, 0.1296, 0.7937], ["Mg", 0.7882, 0.6321, 0.3641], ["O", 0.4599, 0.2768, 0.4323], ["O", 0.2895, 0.184, 0.8521], ["Mg", 0.2706, 0.8013, 0.7677], ["Hf", 0.2885, 0.0788, 0.4349], ["O", 0.7925, 0.6361, 0.7744], ["Mg", 0.7571, 0.4123, 0.6337], ["Mg", 0.1266, 0.9884, 0.8431], ["O", 0.6108, 0.6789, 0.7246], ["Mg", 0.5948, 0.1956, 0.5418], ["Mg", 0.4639, 0.3713, 0.7041], ["O", 0.2897, 0.6754, 0.488], ["O", 0.4815, 0.3314, 0.3245], ["O", 0.9295, 0.6286, 0.6481], ["Hf", 0.803, 0.6916, 0.6952], ["O", 0.2195, 0.27, 0.2498], ["Hf", 0.3193, 0.8623, 0.5097], ["O", 0.7283, 0.7878, 0.6335], ["O", 0.6918, 0.304, 0.471], ["Hf", 0.2367, 0.465, 0.2624], ["Hf", 0.953, 0.6555, 0.559], ["O", 0.2229, 0.1875, 0.4937], ["Mg", 0.2755, 0.6065, 0.4044], ["Mg", 0.4006, 0.8563, 0.6262], ["Mg", 0.7838, 0.0857, 0.4329], ["O", 0.103, 0.9191, 0.3995], ["O", 0.6111, 0.5486, 0.4184], ["Mg", 0.367, 0.8113, 0.2528], ["O", 0.2829, 0.875, 0.6856], ["O", 0.4097, 0.5131, 0.856], ["O", 0.2454, 0.9639, 0.7839], ["O", 0.3666, 0.4109, 0.6314], ["Hf", 0.9811, 0.4137, 0.7572], ["O", 0.1643, 0.5229, 0.6465], ["Mg", 0.8399, 0.8316, 0.8632], ["Hf", 0.4211, 0.4154, 0.3854], ["O", 0.0529, 0.3072, 0.8054], ["Hf", 0.219, 0.5607, 0.5658], ["Hf", 0.5546, 0.6058, 0.607], ["O", 0.6949, 0.9239, 0.4938], ["O", 0.6743, 0.6739, 0.3077], ["O", 0.9632, 0.0292, 0.8372], ["O", 0.4728, 0.8618, 0.7642], ["O", 0.3491, 0.054, 0.3502], ["O", 0.4843, 0.9841, 0.5584], ["O", 0.1937, 0.2045, 0.3816], ["O", 0.8814, 0.0724, 0.588], ["Hf", 0.1212, 0.2837, 0.4594], ["O", 0.0062, 0.4868, 0.5434], ["Hf", 0.7219, 0.0975, 0.2983], ["O", 0.7691, 0.0255, 0.7444], ["Mg", 0.8835, 0.9768, 0.5188], ["O", 0.6412, 0.5022, 0.659], ["O", 0.1954, 0.7414, 0.5828], ["Mg", 0.6261, 0.8516, 0.7005], ["Hf", 0.9935, 0.0149, 0.3666], ["Hf", 0.2498, 0.324, 0.818], ["O", 0.7105, 0.604, 0.8738], ["O", 0.3061, 0.4537, 0.4436], ["O", 0.5423, 0.3831, 0.7851], ["O", 0.9973, 0.2694, 0.6985], ["Hf", 0.581, 0.5868, 0.8006], ["O", 0.9997, 0.8003, 0.867], ["O", 0.1759, 0.1698, 0.7456], ["Mg", 0.6044, 0.4306, 0.4962], ["O", 0.6788, 0.2484, 0.2947], ["O", 0.9295, 0.8322, 0.5465], ["O", 0.5475, 0.9108, 0.2922], ["O", 0.8642, 0.1573, 0.2361], ["O", 0.8678, 0.4288, 0.8204], ["Hf", 0.6112, 0.2683, 0.3722], ["Mg", 0.518, 0.7129, 0.3107], ["O", 0.7656, 0.1237, 0.875], ["O", 0.1886, 0.9324, 0.5008], ["O", 0.7617, 0.5038, 0.5568], ["Mg", 0.6724, 0.0018, 0.5778], ["Mg", 0.7938, 0.1698, 0.6744], ["O", 0.2368, 0.8763, 0.2435], ["Hf", 0.2053, 0.0244, 0.7047], ["Mg", 0.9922, 0.8309, 0.4649], ["O", 0.091, 0.9978, 0.2977], ["O", 0.7954, 0.3416, 0.7098], ["H", 0.6853, 0.6464, 0.2702], ["H", 0.2039, 0.9052, 0.2114], ["H", 0.9202, 0.2584, 0.2329], ["H", 0.1275, 0.1953, 0.2385], ["H", 0.7449, 0.1982, 0.8787], ["H", 0.208, 0.2886, 0.9257], ["H", 0.41, 0.5326, 0.8958], ["H", 0.6678, 0.5665, 0.91]]}, "structure_after_r2scan": {"lattice_angstrom": [[11.0, 0.0, 0.0], [-5.5, 9.526, 0.0], [0.0, 0.0, 23.546]], "sites_fractional": [["Mo", 0.1864, 0.6375, 0.0672], ["S", 0.8542, 0.3033, 0.9995], ["S", 0.8522, 0.3045, 0.1321], ["Mo", 0.3537, 0.971, 0.0643], ["S", 0.0216, 0.6368, 0.9989], ["S", 0.0188, 0.6381, 0.1324], ["Mo", 0.1861, 0.1379, 0.064], ["S", 0.8522, 0.8037, 0.9987], ["S", 0.853, 0.801, 0.1321], ["Mo", 0.3541, 0.4702, 0.0662], ["S", 0.0131, 0.1335, 0.0004], ["S", 0.0202, 0.1353, 0.132], ["Mo", 0.5199, 0.8029, 0.066], ["S", 0.1861, 0.4716, 0.0012], ["S", 0.187, 0.4689, 0.1334], ["Mo", 0.5206, 0.3027, 0.065], ["S", 0.1858, 0.9702, 0.9975], ["S", 0.1856, 0.9723, 0.1289], ["Mo", 0.6867, 0.6362, 0.065], ["S", 0.3555, 0.3057, 0.9989], ["S", 0.3544, 0.3019, 0.131], ["Mo", 0.851, 0.9678, 0.0669], ["S", 0.5191, 0.6364, 0.9992], ["S", 0.5223, 0.6367, 0.132], ["Mo", 0.6867, 0.1363, 0.0659], ["S", 0.3524, 0.8016, 0.9995], ["S", 0.3551, 0.807, 0.1316], ["Mo", 0.8546, 0.4708, 0.0655], ["S", 0.5217, 0.1367, 0.9984], ["S", 0.5191, 0.1362, 0.1318], ["Mo", 0.0191, 0.803, 0.0644], ["S", 0.6877, 0.4691, 0.9993], ["S", 0.6866, 0.4694, 0.1317], ["Mo", 0.0189, 0.3029, 0.0667], ["S", 0.6857, 0.9685, 1.0], ["S", 0.6852, 0.9692, 0.1331], ["Hf", 0.2871, 0.25, 0.5737], ["O", 0.0568, 0.4756, 0.4024], ["Mg", 0.8814, 0.6082, 0.8428], ["O", 0.5727, 0.6084, 0.5237], ["Mg", 0.9508, 0.9571, 0.6206], ["Mg", 0.4571, 0.9271, 0.3735], ["Mg", 0.9727, 0.1066, 0.7533], ["Hf", 0.9042, 0.4443, 0.4578], ["O", 0.9679, 0.6875, 0.3232], ["O", 0.2746, 0.7669, 0.3413], ["O", 0.4284, 0.6959, 0.6025], ["O", 0.1571, 0.3526, 0.5473], ["Mg", 0.4106, 0.1641, 0.8005], ["O", 0.8224, 0.8152, 0.413], ["O", 0.9213, 0.2615, 0.4776], ["O", 0.7477, 0.2353, 0.595], ["O", 0.9777, 0.0688, 0.4507], ["O", 0.1504, 0.2985, 0.9019], ["O", 0.4744, 0.2834, 0.5558], ["Hf", 0.1519, 0.856, 0.3242], ["O", 0.3523, 0.4507, 0.7519], ["O", 0.8569, 0.0836, 0.3528], ["Hf", 0.6401, 0.9734, 0.8098], ["O", 0.3409, 0.5182, 0.334], ["O", 0.954, 0.6476, 0.4722], ["O", 0.6457, 0.8011, 0.8336], ["O", 0.9751, 0.9029, 0.6985], ["O", 0.5893, 0.9869, 0.6574], ["O", 0.6437, 0.1062, 0.3835], ["Mg", 0.1201, 0.6729, 0.6677], ["O", 0.061, 0.458, 0.2719], ["O", 0.3825, 0.6544, 0.2375], ["O", 0.4081, 0.9914, 0.4444], ["Mg", 0.2097, 0.3987, 0.6859], ["O", 0.1705, 0.0871, 0.6227], ["O", 0.1101, 0.6137, 0.7497], ["O", 0.506, 0.7613, 0.3961], ["Mg", 0.9359, 0.2803, 0.564], ["Hf", 0.628, 0.7404, 0.4511], ["Mg", 0.2893, 0.1747, 0.3024], ["O", 0.7968, 0.4526, 0.3798], ["Mg", 0.6861, 0.3322, 0.7778], ["Mg", 0.9709, 0.5091, 0.3307], ["O", 0.4132, 0.1697, 0.705], ["Mg", 0.4863, 0.0356, 0.7164], ["Mg", 0.9602, 0.1794, 0.8736], ["O", 0.5719, 0.128, 0.7936], ["Mg", 0.7849, 0.6366, 0.3624], ["O", 0.4592, 0.2809, 0.4321], ["O", 0.2866, 0.1824, 0.8536], ["Mg", 0.2654, 0.8006, 0.7674], ["Hf", 0.286, 0.0824, 0.434], ["O", 0.7935, 0.6634, 0.7787], ["Mg", 0.7528, 0.4142, 0.6332], ["Mg", 0.1236, 0.9842, 0.8443], ["O", 0.6012, 0.6764, 0.7234], ["Mg", 0.5921, 0.1991, 0.5403], ["Mg", 0.4623, 0.3731, 0.7037], ["O", 0.2851, 0.6795, 0.487], ["O", 0.4794, 0.3354, 0.3239], ["O", 0.9281, 0.6378, 0.6491], ["Hf", 0.7997, 0.6981, 0.6963], ["O", 0.2173, 0.2734, 0.249], ["Hf", 0.3145, 0.8663, 0.5092], ["O", 0.7266, 0.7902, 0.634], ["O", 0.692, 0.3095, 0.47], ["Hf", 0.2353, 0.4685, 0.2615], ["Hf", 0.9506, 0.66, 0.5593], ["O", 0.2265, 0.1938, 0.4937], ["Mg", 0.2704, 0.6103, 0.4033], ["Mg", 0.3961, 0.8591, 0.6249], ["Mg", 0.783, 0.0917, 0.4327], ["O", 0.1003, 0.9195, 0.3987], ["O", 0.6064, 0.5544, 0.4165], ["Mg", 0.3629, 0.8127, 0.2562], ["O", 0.2771, 0.8758, 0.6853], ["O", 0.398, 0.5089, 0.857], ["O", 0.2404, 0.9632, 0.784], ["O", 0.3656, 0.4141, 0.632], ["Hf", 0.9767, 0.4118, 0.757], ["O", 0.1599, 0.524, 0.6447], ["Mg", 0.8348, 0.8227, 0.8503], ["Hf", 0.4162, 0.4164, 0.3854], ["O", 0.049, 0.3083, 0.8066], ["Hf", 0.2165, 0.5639, 0.5642], ["Hf", 0.5533, 0.6084, 0.607], ["O", 0.693, 0.9288, 0.493], ["O", 0.6778, 0.6855, 0.3053], ["O", 0.9612, 0.0251, 0.8333], ["O", 0.4681, 0.8615, 0.7622], ["O", 0.3474, 0.058, 0.3494], ["O", 0.4802, 0.9874, 0.5572], ["O", 0.1935, 0.2064, 0.3819], ["O", 0.878, 0.0768, 0.5881], ["Hf", 0.1218, 0.2846, 0.46], ["O", 0.0043, 0.4908, 0.5421], ["Hf", 0.7214, 0.1013, 0.2987], ["O", 0.7638, 0.0237, 0.7437], ["Mg", 0.8798, 0.9797, 0.5193], ["O", 0.6409, 0.5065, 0.6599], ["O", 0.1923, 0.7447, 0.5823], ["Mg", 0.6161, 0.8495, 0.6991], ["Hf", 0.9901, 0.0162, 0.3667], ["Hf", 0.2413, 0.318, 0.8179], ["O", 0.6984, 0.5976, 0.8739], ["O", 0.3009, 0.458, 0.4423], ["O", 0.5438, 0.3874, 0.784], ["O", 0.996, 0.2698, 0.6991], ["Hf", 0.5682, 0.5858, 0.8002], ["O", 0.9947, 0.7963, 0.8698], ["O", 0.1774, 0.1726, 0.7465], ["Mg", 0.6038, 0.4361, 0.4961], ["O", 0.6842, 0.2556, 0.2949], ["O", 0.9267, 0.8362, 0.547], ["O", 0.5481, 0.9154, 0.2915], ["O", 0.8624, 0.1583, 0.235], ["O", 0.8616, 0.4281, 0.8196], ["Hf", 0.61, 0.273, 0.372], ["Mg", 0.5175, 0.7164, 0.3104], ["O", 0.7594, 0.1195, 0.8747], ["O", 0.1861, 0.9391, 0.5003], ["O", 0.7597, 0.5083, 0.5574], ["Mg", 0.6679, 0.0051, 0.5767], ["Mg", 0.7923, 0.1705, 0.6726], ["O", 0.2374, 0.8813, 0.2429], ["Hf", 0.2026, 0.025, 0.7045], ["Mg", 0.9899, 0.8371, 0.4651], ["O", 0.0889, 0.0022, 0.2972], ["O", 0.7926, 0.3418, 0.7087], ["H", 0.7001, 0.675, 0.2667], ["H", 0.2066, 0.9163, 0.2119], ["H", 0.9246, 0.2596, 0.2362], ["H", 0.1234, 0.1965, 0.241], ["H", 0.7422, 0.1973, 0.8764], ["H", 0.197, 0.257, 0.922], ["H", 0.4006, 0.5202, 0.8975], ["H", 0.6548, 0.5652, 0.9103]]}, "definitions": "The barrier for holes is the channel's valence edge less the insulator's, and that for electrons is the insulator's conduction edge less the channel's. By our own rule, the glass's valence edge passes over one filled level for every 20 anions, which in oxides usually puts it 0.2 to 0.7 eV under the highest, and with nitrogen can put it further. Its conduction edge passes over up to as many empty levels that are spread over fewer than ten atoms.", "run_times": ["r²SCAN and HSE06 on the channel in our DFT code, 2 runs (3 to 12 atoms): 8 to 30 s each on 16 vCPUs (AMD EPYC, Intel Xeon).", "melt, quench and vibrations of the glass with PET-MAD, 6 runs (113 atoms): 3,678 to 3,972 s each on 4 vCPUs (AMD EPYC).", "r²SCAN relaxation of the glass in our DFT code, 6 runs (113 atoms): 161 to 482 s each on 16 vCPUs (AMD EPYC, Intel Xeon).", "levels of the glass in our DFT code, once with HSE06 and twice with dielectric-dependent PBE0, 6 runs (113 atoms): 420 to 601 s each on 16 vCPUs (AMD EPYC).", "melt and quench of the film with PET-MAD, 16 runs (137 atoms): 1,039 to 3,076 s each on 4 vCPUs (AMD EPYC, Intel Xeon).", "relaxation of the sheet on the film with PET-MAD and D3, 16 runs (173 atoms): 224 to 671 s each on 4 vCPUs (AMD EPYC, Intel Xeon).", "r²SCAN+rVV10 relaxation of the stack in our DFT code, 16 runs (173 atoms): 75 to 170 s each on 16 vCPUs (AMD EPYC, Intel Xeon)."]}